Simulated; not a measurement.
{"formula": "BaNi9As5", "space_group": "P6_3/mmc", "property": "dilute substitutional solute", "of": {"solute": "La"}, "method": {"name": "r²SCAN supercell, relaxed in a fixed cell and corrected for its strain", "program": "dft", "known_error": "In pure non-magnetic metals, plain r²SCAN missed 22 measured heats of solution by 0.13 eV on average and up to 0.5, 32 changes of volume by 0.6 Å³ and up to 3.8, with transition metals' the worst, and 18 bindings with a vacancy by 0.07 eV and up to 0.2, and all three heats at saturation were 0.3 to 0.7 eV too high; no compound was checked."}, "notes": ["One atom of La took the place of one of Ba or As or Ni in a supercell of 90 atoms that repeats every 11.2 Å, and the atoms were relaxed in the fixed cell. Each of five unlike sites was calculated.", "An element's sites are numbered in the order in which the structure lists them."], "values": {"replaces": "Ba", "heat_of_solution_from_its_element_eV": -3.77, "chemical_potential_of_the_replaced_atom_for_that_heat_from_its_element_eV": -3.53, "heat_of_solution_at_saturation_eV": -0.32, "change_of_volume_Å3_per_solute_atom": -5.1}, "structure": {"cell": {"a": 6.7, "c": 11.204}, "sites": [["Ba", "2a", 0, 0, 0], ["Ni", "6h", 0.2089, 0.4178, 0.25], ["Ni", "12k", 0.4645, 0.929, 0.6069], ["As", "4f", "1/3", "2/3", 0.0603], ["As", "6h", 0.8272, 0.6544, 0.25]], "relaxed_in": "r²SCAN", "starting_structure": "a calculated one from the Materials Project"}, "ground_state": {"method": "r²SCAN", "program": "dft", "energy_above_hull_meV_per_atom": 0, "magnetic_order": "none"}, "notes_on_the_results": {"notes": ["Its heat of solution on Ba is −3.77 eV, counted from double hcp La (space group P6_3/mmc), so dissolving it gives off heat. That is for the growth of the host that favours the solute most, with a chemical potential, counted from the element at 0 K, of −3.53 eV for Ba, in equilibrium with solid Ni₁₁As₈ from the Materials Project and solid Ni₁₂As₅ (structure by analogy). The heat would be 0.57 eV on As2, 0.61 eV on Ni2, 1.67 eV on Ni1 and 1.78 eV on As1, in the growth that favours each. So those differences needn't be site preferences. The La prefers the site of Ba to that of Ni2 by 4.76 eV where the host is grown poorest in Ba, the site of Ba to that of As2 by 2.33 eV where it is poorest in As, and the site of Ba to that of Ni2 by 3.36 eV where it is poorest in Ni. At saturation the heat on Ba is −0.32 eV, with chemical potentials, counted from the elements at 0 K, of −3.44 eV for La and −3.53 eV for Ba, in equilibrium with solid Ni₁₁As₈ from the Materials Project, solid Ni₁₂As₅ (structure by analogy) and solid LaNi₅As₃ (structure by analogy). That heat depends on how stable solid Ni₁₂As₅ and solid LaNi₅As₃ really are, for which only a predicted structure was used. With little or no cost even then, it may dissolve far beyond the dilute limit, or form a compound that isn't listed.", "With the La on Ba, relaxing moves the nearest atoms: 12 As by 0.01 Å inwards on average; 18 Ni by 0.02 Å inwards. The La stays on the site, and as nearest neighbours has 12 As at 3.42 to 3.93 Å and 18 Ni at 3.56 to 3.69 Å. By the cell's stress and the host's bulk modulus, each atom of La would shrink the crystal by 5.1 Å³, or 35% of a mean atom's volume. This state has no moments, and no run started with one on the solute.", "On As2 the La would change the volume by +13.9 Å³, ends 0.50 Å off the site, and has 6 Ni at 2.49 to 2.81 Å. On Ni2 it would change the volume by +24.9 Å³, ends 0.87 Å off the site, and has 3 Ni at 2.47 to 2.72 Å and 1 As at 2.89 Å. On Ni1 it would change the volume by +21.8 Å³, ends 1.24 Å off the site, and has 2 Ni at 2.50 to 2.77 Å and 2 As at 2.87 to 2.92 Å. On As1 it would change the volume by +19.8 Å³, and has 9 Ni at 2.59 to 2.72 Å.", "No site between the atoms was calculated. Each cell was relaxed again after the La had been pushed 0.3 Å off its place, so that no symmetry could hold it. That lowered the cell's energy by 0.09 eV for the lone La on As2 and 0.85 eV for the lone La on Ni1, and the results above are for those forms. A lower form may still have been missed. Zero-point motion and the entropy of vibrations are left out."]}, "run_times": {"this_property": ["Choice of a supercell: 1 s on 16 vCPUs (Intel Xeon).", "r²SCAN single point, 17 runs: from 36 s (30 atoms, 375 k-points) to 16 min (90 atoms, 5×5×5 k-mesh) on 16 vCPUs, summing to 97 min.", "r²SCAN relaxation in a fixed cell, 17 runs (90 atoms, 3×3×3 k-mesh): from 56 s (4 steps) to 15 min (11 steps) on 16 vCPUs, summing to 81 min.", "Together these used 47 vCPU-hours.", "Its runs, timed or not, include those on the perfect crystal, but not any shared ones behind its elements' energies and its competing phases."]}}